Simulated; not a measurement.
{"formula": "KCuSnTe3", "space_group": "P2_1/m", "property": "Mössbauer parameters", "of": {"nucleus": "119Sn"}, "method": {"name": "r²SCAN+rVV10", "program": "dft", "known_error": "In our tests its isomer shifts missed 27 measured ones by 0.12 mm/s on average, and its splittings were typically a quarter off, and too large for tin(II)."}, "notes": ["The parameters are for atoms at rest. Velocities are for the γ ray of 23.87 keV. The splitting has the sign of eQVzz, for the excited level's tabulated quadrupole moment Q of −132 mb (Stone, IAEA, INDC(NDS)-0833, 2021).", "The isomer shift is against CaSnO₃ or SnO₂, from the density at the nucleus by a straight line that is fitted to the measured shifts of 27 sites. How well it ranks similar crystals hasn't been tested.", "Spin–orbit coupling is left out, which can move the gradients at and beside Sn and Te. In our tests it moved some heavy elements' by next to nothing, and Bi's in Bi₂Se₃ by over half.", "The remaining notes are on the crystal's structure and ground state.", "r²SCAN+rVV10 puts Cu's and Ag's filled d levels too high, so such a compound's gap is typically 0.6 to 1.1 eV too narrow, and can close."], "structure": {"cell": {"a": 9.726, "b": 4.248, "c": 9.727, "beta": 108.99}, "sites": [["K", "2e", 0.241, 0.25, 0.1945], ["Cu", "2e", 0.5674, 0.25, 0.0641], ["Sn", "2e", 0.146, 0.25, 0.6706], ["Te", "2e", 0.4639, 0.25, 0.7859], ["Te", "2e", 0.8315, 0.25, 0.5414], ["Te", "2e", 0.8541, 0.25, 0.1179]], "relaxed_in": "r²SCAN+rVV10", "starting_structure": "a calculated one from the Alexandria database"}, "values": {"sites": {"Sn": {"isomer_shift_mm_per_s": 2.08, "quadrupole_splitting_mm_per_s": 0.38, "Vzz_1e21_V_per_m2": -4.64, "asymmetry": 0.07, "Vzz_axis": "towards a neighbouring Te"}}}, "ground_state": {"method": "r²SCAN+rVV10", "program": "dft", "energy_above_hull_meV_per_atom": 36, "magnetic_order": "none"}, "notes_on_the_results": {"notes": ["By Löwdin's projections, Sn's valence shell holds 1.48 s and 2.19 p electrons, of which the p orbital along the axis of Vzz holds 0.75 electrons, and the two across it 0.72 each on average. These counts move charge from anions to cations, so they compare only between sites with like neighbours, and to about 0.03 electron. In our tests an imbalance of under 0.2 electron followed the gradient poorly. In a few test crystals an s electron was worth about +3.6 mm/s of shift, and a p electron −0.4.", "The remaining notes are on the crystal's structure and ground state.", "Spin–orbit coupling takes the ground state's density of states at the Fermi level from 0.10 to 0.12 per eV per atom."]}, "run_times": {"this_property": ["r²SCAN+rVV10 single point with electric field gradients, 2 runs (12 atoms): 24 s (240 k-points) and 30 s (480 k-points) on 16 vCPUs (Intel Xeon).", "r²SCAN+rVV10 single point (12 atoms, 240 k-points): 36 s on 16 vCPUs (Intel Xeon).", "Together these used 24 vCPU-minutes."]}}